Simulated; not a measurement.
{"formula": "MgGeBr4", "space_group": "C2/m", "property": "refractive index and optical absorption", "method": {"name": "r²SCAN+rVV10 by independent particles, moved to HSE06's gap, without excitons, local fields, phonons or spin–orbit coupling", "program": "dft", "known_error": "In our tests on 54 crystals with direct gaps over 1.2 eV, it missed the refractive index measured below the gap by 3% on average, while Abbe numbers were about a quarter too high, and absorption near the edge was often only half the measured."}, "notes": ["Local fields would lower the index and the absorption most for light polarised perpendicular to its layers. In our tests on four layered semiconductors, that index less the one within the layers was 0.2 to 0.6 too high, so a large birefringence may be half the real one, and a small one many times too small or of the wrong sign.", "The onsets share the error of HSE06's gap. In our tests on 31 oxides and halides of Zn, Cd, Ga, In, Ge, Sn or Sb, HSE06's gap was nearly always narrower than the measured one, by 0.55 eV on average.", "Coordinates of k are in the reciprocal axes of the conventional cell.", "The remaining notes are on the crystal's structure and ground state.", "The gap of a halide in r²SCAN+rVV10 is typically 25 to 35% too narrow, by our tests."], "structure": {"cell": {"a": 14.239, "b": 3.901, "c": 6.854, "beta": 118.25}, "sites": [["Mg", "2a", 0, 0, 0], ["Ge", "2d", 0, 0.5, 0.5], ["Br", "4i", 0.1246, 0, 0.8053], ["Br", "4i", 0.3789, 0, 0.7249]], "relaxed_in": "r²SCAN+rVV10", "starting_structure": "a calculated one from the Alexandria database"}, "values": {"refractive_index_at_long_wavelengths": 2.15, "electronic_permittivity": 4.64, "refractive_index_at_589_nm": 2.25, "refractive_index_at_589_nm_by_polarisation": {"nearly perpendicular to the bc plane": 2.18, "along b": 2.28, "at 9° from c": 2.3}, "birefringence_at_long_wavelengths": 0.1, "birefringence_at_589_nm": 0.117, "abbe_number": 16, "onset_of_direct_absorption_at_1_per_μm_eV": 3.63, "onset_above_band_gap_eV": 0.29, "onset_of_direct_absorption_at_10_per_μm_eV": 4.06, "direct_absorption_at_589_nm_per_μm": 0, "efficiency_of_an_ideal_solar_cell_0.5_μm_thick_by_direct_absorption_percent": 0.7}, "ground_state": {"method": "r²SCAN+rVV10", "program": "dft", "energy_above_hull_meV_per_atom": 14, "magnetic_order": "none"}, "notes_on_the_results": {"notes": ["Every transition is moved up by 0.52 eV, which makes the least direct gap 3.56 eV, as in HSE06. The band gap in HSE06 is 3.33 eV, and without phonons nothing is absorbed between the two.", "The transition across r²SCAN+rVV10's least direct gap, at the zone-boundary point k = (0, 0, 0.5), is allowed: its Kane energy 2|p|²/m is 1.95 eV, as a mean over polarisations.", "Some polarisation reaches 1 per μm at 3.57 eV, and at 3.97 eV all of them do, a spread of 0.40 eV. The first polarisation lies nearly perpendicular to the ab plane and the last along b, 90° apart.", "Up to 11 eV, the mean ε₂, smoothed by 0.1 eV, has peaks of 6.9 at 5.0 eV, 8.4 at 6.2 eV and 5.7 at 10.0 eV."]}, "run_times": {"this_property": ["HSE06 single point with band energies (6 atoms, 72 k-points, bands at 5 k-points): 8 s on 16 vCPUs (AMD EPYC).", "r²SCAN+rVV10 single point with independent-particle optics (6 atoms, 96 k-points, 48-point k-mesh for the optics, 57 bands, k·p interpolation between the k-points): 44 s on 4 vCPUs (Intel Xeon).", "r²SCAN+rVV10 single point with independent-particle optics (6 atoms, 96 k-points, 1 k-point for the optics, 14 empty bands): 22 s on 4 vCPUs (Intel Xeon).", "Together these used 6.5 vCPU-minutes."]}}